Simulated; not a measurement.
{"formula": "SnNb2O6", "space_group": "C2/c", "property": "a U for most anions' p and metals' d shells, and the gap", "method": {"name": "ACBN0, starting from the crystal as relaxed in r²SCAN", "program": "Octopus 16.4; Quantum ESPRESSO 7.5", "run_in": "PBEsol+U by ACBN0", "as_run": ["Octopus calculated a U, less its J, for each shell below, from its own orbitals and occupations by ACBN0, self-consistently in PBEsol, without spin or spin–orbit coupling and with no atom moved."], "by_quantity": ["band gap: PBEsol with ACBN0's U's"], "in_general": "ACBN0 gives most anions' p shells and most metals' filled or filling d shells a U, from their Hartree–Fock energy, self-consistently in PBEsol without spin–orbit coupling. Its orbitals aren't orthogonalised, which can change gaps by 1 eV. A magnet starts from its ground state's order, and its orbitals' states aren't searched. On 67 crystals, four magnetic, our tests missed measured gaps by 0.5 eV on average, and by up to 2.4. Octopus calculates the U's and the bands, and Quantum ESPRESSO checks the gap with the same U's. Our own scripts read the gaps from them."}, "notes": ["Octopus calculated a U, less its J, for each shell below, from its own orbitals and occupations by ACBN0, self-consistently in PBEsol, without spin or spin–orbit coupling and with no atom moved.", "The band edges were sought on the k-mesh, and at the ground state's own edges and nearest valleys."], "structure": {"cell": {"a": 17.168, "b": 4.892, "c": 5.586, "beta": 91.4}, "sites": [["Sn", "4e", 0, 0.2273, 0.25], ["Nb", "8f", 0.1699, 0.2407, 0.6749], ["O", "8f", 0.0729, 0.0804, 0.5931], ["O", "8f", 0.1435, 0.4605, 0.9267], ["O", "8f", 0.2192, 0.0607, 0.3508]], "relaxed_in": "r²SCAN", "starting_structure": "a measured one from the Crystallography Open Database"}, "values": {"band_gap_by_ACBN0_in_eV": 1.41, "mean_U_of_the_most_electronegative_anion's_p_shell_by_ACBN0_in_eV": 8.2}, "notes_on_the_results": {"notes": ["Hubbard U: Nb 4d 0.81, Sn 4d 17.05, O1 2p 8.19, O2 2p 8.17 and O3 2p 8.35 eV. No other shell gets one. A state counts towards a U by its share on that shell, so the U is smaller, often by half, where the shell's band mixes with another.", "Band gap: those U's give 1.41 eV (Quantum ESPRESSO, which checks it, gives 1.42 eV). It is indirect, and the least direct one is 1.50 eV. In plain PBEsol, on the same structure, the gap is 1.74 eV."]}, "run_times": {"this_calculation": ["Octopus, PBEsol ACBN0 self-consistent DFT+U ground state with a second run without U (18 atoms, 16 k-points, 44×30×54 real-space grid): 38 min on 16 vCPUs (AMD EPYC)."]}}